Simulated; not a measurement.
{"formula": "Pb2MnTeO6", "space_group": "Fm-3m", "property": "altermagnetism and spin splitting", "method": {"name": "r²SCAN+U (U = 1.7 eV on Mn)", "program": "dft", "known_error": "Its classing of a given order agreed with a second analysis for all 137 antiferromagnets in our tests, so it is as sure as the calculated order and structure."}, "notes": ["The values leave out spin–orbit coupling.", "The remaining notes are on the crystal's structure and ground state.", "In our tests on oxides, the gap in r²SCAN with a U missed measured ones by 0.5 eV on average, and was about as often too wide as too narrow.", "With spin–orbit coupling a gap in r²SCAN+U is usually too narrow, so it needn't be nearer the real one than the gap without.", "r²SCAN+U can choose the wrong magnetic order, or give one to a crystal that really has none."], "structure": {"cell": {"a": 8.099}, "sites": [["Pb", "8c", 0.25, 0.25, 0.25], ["Mn", "4a", 0, 0, 0], ["Te", "4b", 0.5, 0.5, 0.5], ["O", "24e", 0.262, 0, 0]], "relaxed_in": "r²SCAN+U (U = 1.7 eV on Mn)", "starting_structure": "a calculated one from the Open Quantum Materials Database"}, "values": {"is_altermagnet": false, "largest_spin_moment_within_a_sphere_μB": 4.17}, "ground_state": {"method": "r²SCAN+U", "program": "dft", "energy_above_hull_meV_per_atom": 27, "magnetic_order": "antiferromagnetic"}, "notes_on_the_results": {"notes": ["In the calculated order, spins are opposed in 2/3 of the Mn–Mn pairs at 5.73 Å and in none at 8.10 Å. The real crystal's pattern can be another.", "It isn't an altermagnet, since a translation takes one spin's atoms to the other's, which makes the two spins' bands the same at every k-point. None of the orders that were searched is one."]}}